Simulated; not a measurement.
{"material": "TaC on 4H-SiC(0001)", "family": "contacts to silicon carbide", "design": {"semiconductor": "4H-SiC", "face": "(0001)", "contact": "TaC"}, "name": "TaC on 4H-SiC(0001)", "semiconductor": "4H-SiC", "semiconductor_face": "(0001)", "contact": "TaC", "contact_structure": "rock salt", "contact_space_group": "Fm-3m", "spin": "none, so any magnetic order is left out", "terminating_element": null, "segregated_element": null, "method": "Periodic cells of alternating semiconductor and contact, each with two interfaces and its own orientation of the contact, which takes the strain. The learned potential PET-MAD chose each cell's endings and arrangement. Our DFT code then relaxed all but the semiconductor's middle in r²SCAN (PAW, 480 eV). A barrier joins r²SCAN's Fermi level to the bulk's HSE06 band edges through the electrostatic potential in that middle, with spin–orbit coupling in the valence edge. It is the named face's, and the interface energy is the mean of that face's and the opposite one's. The interface energy is against the bulk semiconductor and the strained contact, whose strain energy is the learned potential's, at the chemical potentials given, which are in the middle of any range that is left free, and against the pure element for any added atoms. That with no reservoir has each cell at the potentials that favour it least, of those that the two crystals allow. A relaxation has settled once its forces are under 0.12 eV/Å and the next step promises under 0.03 eV, or once they are under 0.35 eV/Å and two steps have gained under 0.03 eV.", "check_against_measurements": {"summary": "This method failed its comparison with measurements on such contacts. Against 8 published barriers of cleanly laid or reacted contacts on bare 6H-SiC, it was 0.39 eV off (root mean square), and 0.18 eV too high on average. Seven more, on oxygen-covered 3C-SiC, were 0.71 eV too low. Over all 15, the difference between two contacts was 0.51 eV off, which is worse than the 0.41 eV of predicting none, and had the right sign in only 12 of 23 pairs that differ by 0.2 eV or more. Most compounds, and interface energies, are unchecked. The calculated gaps are 0.11 to 0.14 eV under the measured ones in Hara's thesis (Kyoto University). So these values are this method's, and aren't known to be a real contact's.", "properties": {}}, "notes": ["with one cell, the barrier is that of the arrangement found, and another search could give a different one", "on this polar face the barrier is rough, as the potential's slope in the semiconductor's middle is followed in a straight line to the face", "every interface is clean and at 0 K; the search lets the outer 3 to 4 Å of each crystal mix, which for a reactive metal can take up most or all of the contact, as that may be only 11 Å thick", "the search is short and can miss the lowest arrangement, and the barriers have no image lowering or band bending", "the k-mesh is shifted to leave out the zone's centre, so states at a band's very edge aren't sampled; a negative barrier means that the Fermi level lies in the band, and its size is rough", "VASP supplied the band edges' small steps from the k-mesh to the true extrema, and the spin–orbit shift", "the search could add or remove outer atoms, so the element that meets the contact needn't be the one that usually ends this face"], "electron_barrier_eV": 0.24, "hole_barrier_eV": 2.9, "hse06_band_gap_eV": 3.14, "interface_energy_J_per_m2": 1.92, "interface_energy_with_no_reservoir_J_per_m2": 2.62, "values_are": "means over the cells", "cells_without_a_result": 0, "barrier_standard_error_eV": 0.27, "barrier_standard_error_is": "from the 0.27 eV by which such a contact's cells usually scatter", "chemical_potentials_against_the_elements_eV": {"Si": -0.36, "C": -0.36, "Ta": -1.13}, "cells": [{"contact_face": "(111)", "contact_strains_percent": [-2.5, -2.5], "area_angstrom2": 24.6, "formula": "C42Si30Ta18", "electron_barrier_eV": 0.24, "hole_barrier_eV": 2.9, "interface_energy_J_per_m2": 1.92, "rough_electron_barrier_at_the_opposite_face_eV": 0.21, "k_mesh": [6, 6, 1], "largest_force_eV_per_angstrom": 0.107, "relaxation_settled": true, "thickest_mixed_layer_angstrom": 0.0, "contact_atoms": 33, "contact_atoms_over_3.6_angstrom_from_the_semiconductors": 24, "structure_from_the_learned_potential": {"lattice_angstrom": [[0.0, 5.327, 0.0], [-4.614, -2.664, 0.0], [1.535, 0.892, 39.734]], "species": ["Ta", "Ta", "Ta", "C", "C", "C", "Ta", "Ta", "Ta", "Si", "Si", "Si", "C", "C", "C", "Si", "Si", "Si", "C", "C", "C", "Si", "Si", "Si", "C", "C", "C", "Si", "Si", "Si", "C", "C", "C", "Si", "Si", "Si", "C", "C", "C", "Si", "Si", "Si", "C", "C", "C", "Si", "Si", "Si", "C", "C", "C", "Si", "Si", "Si", "C", "C", "C", "Si", "Si", "Si", "C", "C", "C", "Si", "Si", "Si", "Ta", "Ta", "Ta", "C", "C", "C", "Ta", "Ta", "Ta", "C", "C", "C", "Ta", "Ta", "Ta", "C", "C", "C", "Ta", "Ta", "Ta", "C", "C", "C"], "cartesian_positions_angstrom": [[-3.07, -0.003, -16.759], [-4.608, 2.661, -16.759], [-1.532, 2.661, -16.759], [-3.072, 1.773, -15.442], [-4.61, -0.891, -15.442], [-1.534, 4.436, -15.442], [-4.612, 0.885, -14.189], [-3.074, 3.549, -14.189], [-1.536, 0.885, -14.189], [-3.076, -0.0, -12.257], [-4.614, 2.663, -12.257], [-1.538, 2.664, -12.257], [-3.076, -0.003, -10.393], [-4.614, 2.66, -10.393], [-1.539, 2.66, -10.393], [-4.614, -0.891, -9.758], [-1.538, 4.437, -9.758], [-3.076, 1.773, -9.758], [-4.614, -0.89, -7.883], [-1.538, 4.437, -7.883], [-3.076, 1.773, -7.883], [-1.538, 0.886, -7.238], [-3.076, 3.549, -7.238], [-4.614, 0.886, -7.238], [-1.538, 0.887, -5.352], [-3.076, -1.776, -5.352], [-4.613, 0.888, -5.352], [-4.614, -0.888, -4.72], [-1.538, 4.438, -4.72], [-3.075, 1.775, -4.72], [-4.614, -0.888, -2.836], [-1.538, 4.44, -2.836], [-3.076, 1.776, -2.836], [-3.076, 0.0, -2.205], [0.0, 0.0, -2.205], [-1.538, 2.664, -2.205], [-3.076, 0.0, -0.312], [0.0, 0.0, -0.312], [-1.538, 2.664, -0.312], [-4.614, -0.888, 0.312], [-1.538, 4.44, 0.312], [-3.076, 1.776, 0.312], [-4.614, -0.888, 2.199], [-1.538, 4.44, 2.199], [-3.076, 1.776, 2.199], [-1.538, 0.888, 2.83], [-3.076, -1.776, 2.83], [-4.614, 0.888, 2.83], [-1.538, 0.888, 4.736], [-3.075, -1.775, 4.736], [-4.614, 0.889, 4.736], [-4.614, -0.888, 5.341], [-1.538, 4.44, 5.344], [-3.076, 1.776, 5.343], [-1.536, 4.443, 7.254], [-3.074, 1.779, 7.254], [-4.612, -0.885, 7.252], [-3.075, 0.003, 7.861], [-4.612, 2.667, 7.861], [-1.536, 2.667, 7.861], [-3.077, 0.001, 9.781], [-4.615, 2.665, 9.781], [-1.539, 2.665, 9.781], [-4.614, -0.887, 10.374], [-1.538, 4.44, 10.375], [-3.076, 1.777, 10.375], [-0.004, 5.33, 12.451], [-1.542, 2.667, 12.451], [-3.08, 0.003, 12.451], [-1.54, 4.44, 13.733], [-4.615, -0.887, 13.733], [-3.078, 1.776, 13.733], [-3.074, 3.551, 15.017], [-1.536, 0.887, 15.018], [-4.612, 0.887, 15.018], [-3.075, 0.0, 16.346], [-4.613, 2.664, 16.346], [-1.537, 2.664, 16.346], [-1.537, 4.44, 17.694], [-3.075, 1.776, 17.694], [-4.613, -0.888, 17.694], [-4.613, 0.888, 18.999], [-1.538, 0.888, 18.999], [-3.075, 3.552, 18.999], [-3.075, -0.001, 20.308], [-4.613, 2.663, 20.308], [-1.537, 2.663, 20.308], [-1.537, 4.44, 21.653], [-3.075, 1.776, 21.653], [-4.612, -0.888, 21.653]]}, "structure_relaxed_in_r2scan": {"lattice_angstrom": [[0.0, 5.327, 0.0], [-4.614, -2.664, 0.0], [1.55, 0.882, 39.772]], "species": ["Ta", "Ta", "Ta", "C", "C", "C", "Ta", "Ta", "Ta", "Si", "Si", "Si", "C", "C", "C", "Si", "Si", "Si", "C", "C", "C", "Si", "Si", "Si", "C", "C", "C", "Si", "Si", "Si", "C", "C", "C", "Si", "Si", "Si", "C", "C", "C", "Si", "Si", "Si", "C", "C", "C", "Si", "Si", "Si", "C", "C", "C", "Si", "Si", "Si", "C", "C", "C", "Si", "Si", "Si", "C", "C", "C", "Si", "Si", "Si", "Ta", "Ta", "Ta", "C", "C", "C", "Ta", "Ta", "Ta", "C", "C", "C", "Ta", "Ta", "Ta", "C", "C", "C", "Ta", "Ta", "Ta", "C", "C", "C"], "cartesian_positions_angstrom": [[-3.074, -0.002, -16.765], [-4.612, 2.662, -16.765], [-1.536, 2.663, -16.765], [-3.078, 1.776, -15.421], [-4.615, -0.887, -15.421], [-1.54, 4.44, -15.42], [-4.615, 0.888, -14.155], [-3.078, 3.552, -14.155], [-1.54, 0.889, -14.155], [-3.073, -0.002, -12.261], [-4.611, 2.662, -12.261], [-1.535, 2.662, -12.261], [-3.075, -0.0, -10.381], [-4.613, 2.662, -10.381], [-1.537, 2.662, -10.381], [-4.613, -0.889, -9.764], [-1.538, 4.438, -9.764], [-3.075, 1.775, -9.764], [-4.613, -0.888, -7.875], [-1.538, 4.439, -7.875], [-3.076, 1.775, -7.875], [-1.538, 0.888, -7.243], [-3.076, 3.551, -7.243], [-4.614, 0.888, -7.243], [-1.537, 0.888, -5.348], [-3.075, -1.777, -5.349], [-4.614, 0.888, -5.348], [-4.613, -0.888, -4.724], [-1.538, 4.439, -4.724], [-3.076, 1.775, -4.724], [-4.614, -0.888, -2.836], [-1.538, 4.44, -2.836], [-3.076, 1.776, -2.836], [-3.076, 0.0, -2.205], [0.0, 0.0, -2.205], [-1.538, 2.664, -2.205], [-3.076, 0.0, -0.312], [0.0, 0.0, -0.312], [-1.538, 2.664, -0.312], [-4.614, -0.888, 0.312], [-1.538, 4.44, 0.312], [-3.076, 1.776, 0.312], [-4.614, -0.888, 2.199], [-1.538, 4.44, 2.199], [-3.076, 1.776, 2.199], [-1.538, 0.888, 2.83], [-3.076, -1.776, 2.83], [-4.614, 0.888, 2.83], [-1.539, 0.889, 4.724], [-3.076, -1.775, 4.724], [-4.615, 0.888, 4.724], [-4.615, -0.888, 5.347], [-1.539, 4.44, 5.348], [-3.077, 1.777, 5.347], [-1.54, 4.44, 7.236], [-3.078, 1.777, 7.236], [-4.615, -0.886, 7.236], [-3.078, 0.001, 7.866], [-4.616, 2.665, 7.866], [-1.54, 2.665, 7.866], [-3.079, 0.002, 9.754], [-4.617, 2.666, 9.754], [-1.541, 2.666, 9.754], [-4.617, -0.886, 10.399], [-1.541, 4.442, 10.4], [-3.079, 1.778, 10.4], [0.001, 5.327, 12.52], [-1.537, 2.664, 12.52], [-3.075, -0.0, 12.52], [-1.532, 4.436, 13.807], [-4.607, -0.891, 13.807], [-3.07, 1.772, 13.807], [-3.067, 3.547, 15.164], [-1.53, 0.883, 15.164], [-4.605, 0.884, 15.164], [-3.068, -0.004, 16.443], [-4.605, 2.66, 16.443], [-1.53, 2.659, 16.443], [-1.53, 4.435, 17.76], [-3.067, 1.771, 17.76], [-4.606, -0.892, 17.76], [-4.602, 0.882, 19.086], [-1.526, 0.882, 19.086], [-3.065, 3.545, 19.085], [-3.062, -0.008, 20.414], [-4.6, 2.656, 20.416], [-1.524, 2.656, 20.415], [-1.528, 4.434, 21.716], [-3.065, 1.77, 21.716], [-4.603, -0.893, 21.716]]}}], "notes_on_the_results": {"notes": ["the search could add or remove atoms at the chemical potentials given, as if from a reservoir, and the interface energy includes what that gained; had the two crystals been their only source, with pure elements left over, the same cells would give 2.62 J/m², or less if those elements reacted in turn"]}, "run_times": ["structure search with the learned potential PET-MAD, 2 runs (90 to 195 atoms): 307 to 841 s each on 16 vCPUs (AMD EPYC, Intel Xeon).", "r²SCAN relaxation in our DFT code (90 atoms): 442 s on 16 vCPUs (Intel Xeon).", "r²SCAN single point in our DFT code (90 atoms): 157 s on 16 vCPUs (AMD EPYC)."]}